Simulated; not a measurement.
{"what": "Modifying a surface, as before an etch: added HF, on bare Si₀.₅Ge₀.₅(100), with buckled dimers (p(2×2))", "coverage": "6 HF molecules in the cell, which is 4.9 per nm², or 3/4 for each (1×1) cell of the unreconstructed face", "series": "The coverage changes, through 1, 2, 4, 6 and 8 in the cell.", "method": "Plane-wave PAW DFT in our DFT code, with a smooth cutoff centred on 570 eV, a Γ-centred 3×3 mesh, a dipole correction, and Gaussian smearing of 0.02 eV, extrapolated to zero. Slabs and gases were relaxed in r²SCAN+rVV10. RPBE, rev-vdW-DF2 and HSE06 are single points on the r²SCAN+rVV10 structures and lattice, and of those only rev-vdW-DF2 has dispersion. The cell keeps the untreated lattice, so a modified layer can be strained. Energies have no zero-point, thermal or spin–orbit terms, and none is a barrier. Each slab's energy had a search for lower electronic states, spin-polarised ones included (a lighter one in HSE06). Each gas is the lowest of a few shapes, in each functional's own lowest spin, which needn't be the measured ground state.", "starting_surface": "Ge₂₈H₁₆Si₂₈, over 122.5 Å². The slab was cut from the bulk crystal, with 7 atomic layers and an H-capped back. The lowest 2 layers and their H are held. The alloy is one random arrangement, with each layer half Ge and every dimer Si–Ge, whereas Ge gathers at a real face.", "search": "Basin hopping with short anneals, on the learned potentials PET-MAD-XS and PET-MAD-S (1.6), which have no spin, tried 8,624 structures, with the added atoms on the surface, in its bonds and beneath it. From the lowest, 400 more were tried on another learned potential. The lowest structures at a neighbouring coverage (after a further search) and with other added elements were also tried here, first on a learned potential. The structure shown was missed by this coverage's own search, and found by a further search from a neighbouring coverage's lowest. The surface's own atoms could move, but none was added or lost. A structure didn't count if a molecule had come off (but for a hydride that hydrogen bonds hold), if two like added atoms had bonded, if one lay among the held atoms, or if it stood over 6 Å above the starting top. In a rebuilt layer Si and Ge could change places, so its mean, and its step from a plain overlayer, can include that gain. DFT calculated 23 of them and relaxed 17, with PET-MAD-S choosing the optimiser's steps. The lowest in this cell needn't be the real surface's form, nor one that it can reach.", "known_errors": "This kind's check against measurements passed for structures, and missed for energies and levels. In r²SCAN+rVV10, 25 bond lengths of adatoms on metals, Si and Ge were off by a mean 1.3% (0.03 Å), and the commonest site was right in all 30 layers, though for I on Ni(100) the lowest structure was a rebuilt one, and not the measured overlayer. It overbound H, O, Cl and I on metals by a mean 12% of the bond to the free atom (0.41 eV in 14 cases, against a mark of 8%), and by 28% in the four with a halogen. On those 14, rev-vdW-DF2 erred by 12% and RPBE by 5%. They take the lowest calculated coverage, which can be below the measured one. In r²SCAN+rVV10, eight changes of a work function, ionisation energy or electron affinity were off by a mean 38% (0.51 eV, against a mark of 25%), and 11 of 12 measured signs were right. The largest error was 87% (2.6 eV), for O on diamond, where the search found a rebuilt layer that the real surface needn't have. No binding energy was checked on a semiconductor. Against nine measured enthalpies of reactions among main-group gases, the bare electronic energies were off by a mean 2% (0.16 eV) in r²SCAN+rVV10, 8% in RPBE, 5% in rev-vdW-DF2 and 2% in HSE06. Against four of tungsten's fluorides, which also lack spin–orbit coupling, r²SCAN+rVV10 overbound by a mean 7% (0.9 eV). Removal energies haven't been checked against measurements, and aren't etch rates. They can jump by several eV between coverages, with how well the hole heals. Of about 1,600 whose remaining atoms another calculation also reached, a fifth were over 10% lower with the rest in its lowest known form. RPBE's removal energies can be far below the others'. In one test each on Si, TiN and HfO₂, relaxing the slabs in RPBE at its own volume raised them by 1, 5 and 19% (up to 0.65 eV), which closed under a fifth of that difference. A second search, twice as hard and from another seed, ended over 0.05 eV a cell above or below the first in 3 of 78 plain overlayers, and in 33 of 76 rebuilt layers. Those 33 differed by a median 3% of the mean reaction energy (0.04 eV), and four by over 10%. On the same structures and one k-point, VASP differed from our DFT code by a mean 0.7% in both 173 reaction energies (0.01 eV) and 100 removal energies (0.03 eV). Lower structures can still have been missed. A rebuilt layer's shift of levels depends on the structure that its search ended in, which all the methods share. In 76 such layers a second search moved it by a mean 22% (0.24 eV) in r²SCAN+rVV10, and by up to 2 eV, with a change of sign. It moved 78 plain overlayers' shifts by a mean 4%, and seven of those by 0.05 to 0.5 eV.", "lowest_structure_in_r²SCAN+rVV10": "Back bonds broken in the cell: 5. Added atoms that lie beneath a neighbour: 0. Atoms other than H, N, O, S and halogens that lie over 1.2 Å from the starting places that they best match: 1 Ge (up to 4.2 Å) and 1 Si (up to 5.5 Å; 1 lifted by over 1.5 Å, and at most 2.7). Still whole: 0 of the 6 HF. New bonds among the surface's own atoms: 2 Ge–Ge and 1 Ge–Si.", "reaction_energies_eV (negative is downhill)": [{"reaction": "HF(g) → HF(surface, split or whole)", "mean_from_the_starting_surface": {"r²SCAN+rVV10": -2.41, "RPBE": -1.81, "rev-vdW-DF2": -2.07, "HSE06": -2.2}, "methods_on_its_sign": "they agree", "mean_from_4_to_6_in_the_cell": {"r²SCAN+rVV10": -1.75, "RPBE": -1.3, "rev-vdW-DF2": -1.56, "HSE06": -1.52}}], "taking_off_an_atom": {"about": "The energy to take one atom of the surface into the gas, alone or with ligands from within 5 Å. PET-MAD-S ranked up to 12 unlike atoms that have enough within that reach, mostly with only their own and the nearest others, and DFT relaxed what the easiest of those left behind. That had no further search, so each value is an upper bound on its reaction's energy in this cell. A lone atom was taken from a modified site. Bonds and moves are net changes, since a like atom can drop into the hole. Only these products were tried.", "from_this_surface": [{"leaves_as": "SiF₃(g)", "its_unpaired_electrons_in_r²SCAN+rVV10": 1, "energy_eV": {"r²SCAN+rVV10": 3.05, "RPBE": 2.51, "rev-vdW-DF2": 2.93, "HSE06": 2.89}, "methods_on_the_sign": "they agree", "bonds_cut": {"Ge–Si": 1}, "its_ligands": "It had 3 of its 3 ligands already.", "atoms_tried": 4, "largest_move_of_the_rest_Å": 0.05}, {"leaves_as": "GeH(g)", "its_unpaired_electrons_in_r²SCAN+rVV10": 1, "energy_eV": {"r²SCAN+rVV10": 4.72, "RPBE": 3.61, "rev-vdW-DF2": 4.25, "HSE06": 4.44}, "methods_on_the_sign": "they agree", "bonds_cut": {"Ge–Ge": 3}, "net_bonds_gained_by_the_rest": {"Ge–Ge": 1}, "its_ligands": "It had 1 of its 1 ligand already.", "atoms_tried": 8, "largest_move_of_the_rest_Å": 1.52}, {"leaves_as": "SiF₄(g)", "its_unpaired_electrons_in_r²SCAN+rVV10": 0, "energy_eV": {"r²SCAN+rVV10": 1.85, "RPBE": 1.19, "rev-vdW-DF2": 1.56, "HSE06": 1.62}, "methods_on_the_sign": "they agree", "bonds_cut": {"Ge–Si": 1, "Si–F": 1}, "its_ligands": "It had 3 of its 4 ligands, and took 1 from other atoms.", "atoms_tried": 1, "largest_move_of_the_rest_Å": 0.52}, {"leaves_as": "GeF₄(g)", "its_unpaired_electrons_in_r²SCAN+rVV10": 0, "energy_eV": {"r²SCAN+rVV10": 6.95, "RPBE": 6.02, "rev-vdW-DF2": 6.77, "HSE06": 6.64}, "methods_on_the_sign": "they agree", "bonds_cut": {"Ge–Ge": 1, "Ge–Si": 3, "Si–F": 4}, "net_bonds_gained_by_the_rest": {"Ge–Si": 1, "Si–Si": 2}, "its_ligands": "It had none of its 4 ligands, and took 4 from other atoms.", "atoms_tried": 1, "largest_move_of_the_rest_Å": 2.4}], "from_the_starting_surface": [{"leaves_as": "Si(g)", "its_unpaired_electrons_in_r²SCAN+rVV10": 2, "energy_eV": {"r²SCAN+rVV10": 5.72, "RPBE": 4.77, "rev-vdW-DF2": 5.21, "HSE06": 5.53}, "methods_on_the_sign": "they agree", "bonds_cut": {"Ge–Si": 3}, "atoms_tried": 8, "largest_move_of_the_rest_Å": 0.72}, {"leaves_as": "Ge(g)", "its_unpaired_electrons_in_r²SCAN+rVV10": 2, "energy_eV": {"r²SCAN+rVV10": 5.24, "RPBE": 4.19, "rev-vdW-DF2": 4.74, "HSE06": 4.98}, "methods_on_the_sign": "they agree", "bonds_cut": {"Ge–Ge": 3, "Ge–Si": 1}, "net_bonds_gained_by_the_rest": {"Ge–Si": 1}, "atoms_tried": 8, "largest_move_of_the_rest_Å": 2.6}]}, "the_modified_layer": {"about": "All in r²SCAN+rVV10, as means over each group. For the surface's own atoms, two numbers are the values before and after the modification. Bonds are judged by distance. A back bond joins two of the starting surface's atoms, other than H and terminal groups, and counts as broken once it's 25% longer or another atom has gone into it. ICOHP (more negative for a stronger covalent bond, and not a bond energy) and the bond order ICOBI come from our DFT code's own, still provisional projection, and compare only between bonds of the same elements. Bader's charges are left out where their basins are in doubt. Löwdin's depend on the projection, and show only trends.", "added_atoms": [{"atoms": "6 F, bonded to 1 Si", "height_over_those_Å": 0.84, "Bader_charge_e": -0.87, "Löwdin_charge_e": -0.47, "F–Si": {"length_Å": 1.591, "ICOHP_eV": -8.47, "ICOBI": 0.68}}, {"atoms": "4 H, bonded to 1 Ge", "height_over_those_Å": 1.32, "Bader_charge_e": -0.28, "Löwdin_charge_e": 0.0, "H–Ge": {"length_Å": 1.53, "ICOHP_eV": -6.15, "ICOBI": 0.93}}, {"atoms": "2 H, bonded to 1 Si", "height_over_those_Å": 1.17, "Bader_charge_e": -0.65, "Löwdin_charge_e": -0.04, "H–Si": {"length_Å": 1.487, "ICOHP_eV": -6.15, "ICOBI": 0.93}}], "lowest_and_highest_added_atom_over_the_starting_top_Å": [-0.77, 2.72], "mean_distance_to_the_nearest_like_added_atom_Å": {"H": 2.99, "F": 2.71}, "the_surface's_atoms": [{"atoms": "4 Ge, bonded to 1 H of the added atoms", "rise_Å": -0.26, "Bader_charge_e": [-0.01, 0.26], "change_of_Löwdin_charge_e": 0.19, "back_bonds_an_atom": {"before": 3.2, "kept": 2.2, "broken": 1.0, "new": {"Ge": 0.8}}, "kept_back_bonds": {"to": "Ge, Si", "length_Å": [2.5, 2.421], "ICOHP_eV": [-4.65, -5.32], "ICOBI": [0.855, 0.912]}}, {"atoms": "1 Si, bonded to 1 F of the added atoms", "rise_Å": 0.45, "Bader_charge_e": [0.03, 1.02], "change_of_Löwdin_charge_e": 0.48, "back_bonds_an_atom": {"before": 3.0, "kept": 3.0}, "kept_back_bonds": {"to": "Ge, Si", "length_Å": [2.389, 2.402], "ICOHP_eV": [-5.53, -5.44], "ICOBI": [0.982, 0.88]}}, {"atoms": "1 Si, bonded to 2 F of the added atoms", "rise_Å": 0.53, "Bader_charge_e": [-0.15, 1.57], "change_of_Löwdin_charge_e": 1.0, "back_bonds_an_atom": {"before": 3.0, "kept": 2.0, "broken": 1.0}, "kept_back_bonds": {"to": "Si", "length_Å": [2.327, 2.349], "ICOHP_eV": [-5.86, -5.85], "ICOBI": [0.984, 0.875]}}, {"atoms": "1 lifted Si, bonded to 3 F of the added atoms", "rise_Å": 2.65, "Bader_charge_e": [0.21, 2.6], "change_of_Löwdin_charge_e": 1.45, "back_bonds_an_atom": {"before": 3.0, "kept": 0.0, "broken": 3.0, "new": {"Ge": 1.0}}}, {"atoms": "2 Si, bonded to 1 H of the added atoms", "rise_Å": 0.22, "Bader_charge_e": [0.06, 0.81], "change_of_Löwdin_charge_e": 0.02, "back_bonds_an_atom": {"before": 3.5, "kept": 3.0, "broken": 0.5}, "kept_back_bonds": {"to": "Ge, Si", "length_Å": [2.37, 2.37], "ICOHP_eV": [-5.51, -5.47], "ICOBI": [0.947, 0.932]}}], "broken_back_bonds_in_the_cell": 5}, "levels_eV": {"about": "The edges are the highest filled and lowest empty levels on the mesh, from the vacuum over the top face. The whole slab's are often states of its untreated back, so the upper half's take only levels with a third or more of their weight above about the starting slab's middle, and can jump by 1 eV or more as a level crosses that share. They are a thin slab's, which may be surface states, and aren't the bulk's ionisation energy or electron affinity.", "edges": {"r²SCAN+rVV10": {"before": {"whole_slab": [-5.28, -4.82], "upper_half": [-5.28, -4.82]}, "after": {"whole_slab": [-5.79, -4.26], "upper_half": [-5.79, -4.26]}}, "HSE06": {"before": {"whole_slab": [-5.42, -4.61], "upper_half": [-5.42, -4.61]}, "after": {"whole_slab": [-6.05, -4.13], "upper_half": [-6.05, -4.13]}}}, "rise_of_the_vacuum_level_over_the_held_atoms'_potential": {"r²SCAN+rVV10": 0.42, "RPBE": 0.51, "rev-vdW-DF2": 0.53, "HSE06": 0.53}}, "other_structures": {"others_that_r²SCAN+rVV10_relaxed_to_within_0.01_to_0.2_eV_a_cell": 4, "some_with_other_sites_or_bonds (which needn't be the next lowest)": [{"r²SCAN+rVV10_energy_above_this_one_eV_a_cell": 0.12, "added_atoms": "6 F bonded to 1 Si; 4 H bonded to 1 Ge; 2 H bonded to 1 Si. Broken bonds of the surface's own: 8. New ones: 6."}]}, "structure": {"about": "Relaxed in r²SCAN+rVV10, in Cartesian Å, and without its 48 deepest atoms.", "cell": [[11.067, 0.0, 0.0], [0.0, 11.067, 0.0], [0.0, 0.0, 29.0]], "added": ["F 3.93 2.91 14.25", "F 1.64 1.82 13.96", "F 1.99 4.25 13.30", "H 10.80 5.61 12.65", "H 8.16 2.98 12.62", "F 5.66 5.51 12.58", "H 8.30 8.18 12.57", "H 5.37 0.08 12.51", "F 0.99 10.18 12.12", "F 10.24 0.92 12.07", "H 2.15 7.67 10.92", "H 3.34 9.00 10.77"], "others": ["Si 2.67 2.82 13.30", "Ge 10.47 6.00 11.21", "Ge 7.77 3.30 11.18", "Ge 8.75 7.79 11.15", "Si 0.06 11.04 11.14", "Ge 3.28 2.18 11.13", "Si 5.03 0.48 11.11", "Si 6.06 5.07 11.09", "Ge 1.27 6.88 9.96", "Ge 6.84 1.45 9.93", "Si 9.72 9.62 9.93", "Ge 4.22 4.08 9.91", "Ge 9.59 4.20 9.86", "Si 6.98 6.85 9.84", "Si 4.17 9.80 9.83", "Si 1.45 1.34 9.81", "Si 5.56 8.32 8.61", "Ge 8.31 11.05 8.61", "Ge 2.70 5.46 8.59", "Si 0.03 2.79 8.56", "Ge 0.04 8.36 8.46", "Si 2.74 11.02 8.41", "Si 8.28 5.54 8.37", "Ge 5.55 2.78 8.35"]}, "beyond_DFT": {"method": "The RPA is exact exchange and the random-phase approximation's correlation on PBEsol's orbitals, in our DFT code, as single points without spin on the r²SCAN+rVV10 structures, and rSE adds renormalised single excitations. The slabs have one shifted k-point, or 2×2 where that needed a large correction, and 10 Å or more of vacuum, and the response a cutoff of 200 eV, with our DFT code's own corrections for the mesh and that cutoff. A 2×2 mesh moved three such energies by at most 2%, and six with large corrections by 1 to 22% (about 0.02 eV at most). 400 eV moved three on Si(100) by about 1%. These values haven't been checked against measurements.", "k_mesh": "1×1", "reaction": "HF(g) → HF(surface, split or whole)", "mean_from_the_starting_surface_eV": {"RPA": -2.23, "RPA+rSE": -2.45}}, "run_times": ["r²SCAN+rVV10 relaxation of the starting surface in our DFT code, with other functionals' single points (72 atoms): 2,432 s on 16 vCPUs (Intel Xeon).", "r²SCAN+rVV10 relaxations of a gas in our DFT code, with other functionals' single points, 7 runs (1 to 5 atoms): 69 to 1,851 s each on 8 vCPUs (AMD EPYC).", "relaxations with the treatment undone, on the learned potential PET-MAD-S (1.6): 25 s on 16 vCPUs (Intel Xeon 6975P-C).", "r²SCAN+rVV10 relaxations of the surfaces that products leave behind, in our DFT code, with other functionals' single points, 2 runs (71 to 82 atoms): 6,464 to 11,937 s each on 16 vCPUs (AMD EPYC, AMD EPYC 9755).", "HSE06 single points in our DFT code, from r²SCAN+rVV10's states (71 atoms): 4,249 s on 32 vCPUs (AMD EPYC 9755).", "basin hopping on the learned potentials PET-MAD-XS and PET-MAD-S (1.6), 3 runs (84 atoms): 1,502 to 1,827 s each on 16 vCPUs (AMD EPYC, Intel Xeon).", "random changes to structures, with no calculation, 2 runs: 5 to 6 s each on 4 vCPUs (Intel Xeon).", "relaxations with a learned potential, and not DFT, 4 runs (84 atoms): 1 to 21 s each on one shared H100.", "r²SCAN+rVV10 relaxations of a coverage's candidates in our DFT code, with other functionals' single points, 3 runs (84 atoms): 993 to 3,334 s each on 16 vCPUs (AMD EPYC, AMD EPYC 9755, Intel Xeon 6975P-C).", "HSE06 single points in our DFT code, from r²SCAN+rVV10's states (84 atoms): 151 s on one H100.", "a look for atoms to remove, on the learned potential PET-MAD-S (1.6): 94 s on 16 vCPUs (Intel Xeon).", "the RPA on PBEsol's orbitals, in our DFT code, 2 runs (72 to 84 atoms): 62 to 72 s each on one H100.", "the RPA on PBEsol's orbitals, in our DFT code (2 atoms): 10 s on one H200."]}